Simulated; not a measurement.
{"series": "Ions by the loss of C5Me5 from In(C5Me5)Meₙ, in the gas", "what_changes": "the number of Me ligands, n", "about": "These values are gathered from the members' own records, and the series may have further members that aren't given here. A pair of members is compared in the methods that have both. The methods disagree on it if two put it in opposite orders, each by more than any stated margin, and it's otherwise too close to tell if one is within that margin. Signs are counted likewise. A percentage is null where the mean size is within the margin. Agreement between methods doesn't show that they're right.", "quantities": [{"quantity": "the threshold at 0 K of dissociative attachment, with the electron on what is lost, in eV", "methods_and_checks": ["A threshold is the least energy that an electron has to bring for the parts at rest, with no barrier or resonance calculated, and a negative one means that the step gives out energy. Single points in PySCF, in a triple-zeta basis with diffuse functions (quadruple zeta for CCSD(T)), on ωB97X-D3(BJ) structures, with a shared spin–orbit shift and, unless the value is vertical, zero-point energy. A member may never have been made. Each ion has the lowest form that any start reached. Other isomers weren't searched for, and may lie lower. Thresholds of attachment aren't checked against measurements."], "members": [{"member": "e⁻ + In(C5Me5) → In + C5Me5⁻", "ωB97M-V": 1.57, "PBE0-D3(BJ)": 1.56, "r²SCAN-D4": 1.57, "B2GP-PLYP-D3(BJ)": 1.77}, {"member": "e⁻ + In(C5Me5)Me → InMe + C5Me5⁻", "ωB97M-V": -0.33, "PBE0-D3(BJ)": -0.25, "r²SCAN-D4": -0.16, "B2GP-PLYP-D3(BJ)": -0.2}, {"member": "e⁻ + In(C5Me5)Me2 → InMe2 + C5Me5⁻", "ωB97M-V": 1.04, "PBE0-D3(BJ)": 0.98, "r²SCAN-D4": 0.92, "B2GP-PLYP-D3(BJ)": 1.16}], "agreement": {"margin": 0.05, "all methods": {"on_each_member's_sign": {"agree": 3, "disagree": 0}, "on_each_pair's_order": {"agree": 3, "disagree": 0}}, "PBE0-D3(BJ) against ωB97M-V": {"on_each_member's_sign": {"agree": 3, "disagree": 0}, "on_each_pair's_order": {"agree": 3, "disagree": 0}, "mean_difference": 0.00333, "mean_absolute_difference_as_percent_of_the_mean_size": 5.1, "mean_absolute_difference_in_changes_between_members_as_percent_of_their_mean_size": 7.4}, "r²SCAN-D4 against ωB97M-V": {"on_each_member's_sign": {"agree": 3, "disagree": 0}, "on_each_pair's_order": {"agree": 3, "disagree": 0}, "mean_difference": 0.0167, "mean_absolute_difference_as_percent_of_the_mean_size": 9.9, "mean_absolute_difference_in_changes_between_members_as_percent_of_their_mean_size": 15.3}, "B2GP-PLYP-D3(BJ) against ωB97M-V": {"on_each_member's_sign": {"agree": 3, "disagree": 0}, "on_each_pair's_order": {"agree": 3, "disagree": 0}, "mean_difference": 0.15, "mean_absolute_difference_as_percent_of_the_mean_size": 15.3, "mean_absolute_difference_in_changes_between_members_as_percent_of_their_mean_size": 4.2}}}, {"quantity": "the threshold at 0 K of dissociative ionisation, in eV", "methods_and_checks": ["A threshold is the least energy that an electron has to bring for the parts at rest, with no barrier or resonance calculated, and a negative one means that the step gives out energy. Single points in PySCF, in a triple-zeta basis with diffuse functions (quadruple zeta for CCSD(T)), on ωB97X-D3(BJ) structures, with a shared spin–orbit shift and, unless the value is vertical, zero-point energy. A member may never have been made. Each ion has the lowest form that any start reached. Other isomers weren't searched for, and may lie lower. The check that follows covers only the members that are marked as within it. On 16 measured thresholds of dissociative ionisation (of halomethanes, three hydrides and three carbonyls), ωB97M-V is off by a mean of 0.25 eV (2.1%), which passes the limit of 3% that was set beforehand, as do its trends."], "members": [{"member": "e⁻ + In(C5Me5) → In⁺ + C5Me5 + 2 e⁻", "ωB97M-V": 8.59, "PBE0-D3(BJ)": 8.58, "r²SCAN-D4": 8.64, "B2GP-PLYP-D3(BJ)": 8.82}, {"member": "e⁻ + In(C5Me5)Me → InMe⁺ + C5Me5 + 2 e⁻", "ωB97M-V": 8.34, "PBE0-D3(BJ)": 8.24, "r²SCAN-D4": 8.26, "B2GP-PLYP-D3(BJ)": 8.44}, {"member": "e⁻ + In(C5Me5)Me2 → InMe2⁺ + C5Me5 + 2 e⁻", "ωB97M-V": 8.12, "PBE0-D3(BJ)": 7.99, "r²SCAN-D4": 7.97, "B2GP-PLYP-D3(BJ)": 8.26}], "agreement": {"margin": 0.05, "all methods": {"on_each_member's_sign": {"agree": 3, "disagree": 0}, "on_each_pair's_order": {"agree": 3, "disagree": 0}}, "PBE0-D3(BJ) against ωB97M-V": {"on_each_member's_sign": {"agree": 3, "disagree": 0}, "on_each_pair's_order": {"agree": 3, "disagree": 0}, "mean_difference": -0.08, "mean_absolute_difference_as_percent_of_the_mean_size": 1.0, "mean_absolute_difference_in_changes_between_members_as_percent_of_their_mean_size": 25.5}, "r²SCAN-D4 against ωB97M-V": {"on_each_member's_sign": {"agree": 3, "disagree": 0}, "on_each_pair's_order": {"agree": 3, "disagree": 0}, "mean_difference": -0.06, "mean_absolute_difference_as_percent_of_the_mean_size": 1.1, "mean_absolute_difference_in_changes_between_members_as_percent_of_their_mean_size": 42.6}, "B2GP-PLYP-D3(BJ) against ωB97M-V": {"on_each_member's_sign": {"agree": 3, "disagree": 0}, "on_each_pair's_order": {"agree": 3, "disagree": 0}, "mean_difference": 0.157, "mean_absolute_difference_as_percent_of_the_mean_size": 1.9, "mean_absolute_difference_in_changes_between_members_as_percent_of_their_mean_size": 27.7}}}, {"quantity": "the threshold at 0 K of dissociative attachment, with the electron on what remains, in eV", "methods_and_checks": ["A threshold is the least energy that an electron has to bring for the parts at rest, with no barrier or resonance calculated, and a negative one means that the step gives out energy. Single points in PySCF, in a triple-zeta basis with diffuse functions (quadruple zeta for CCSD(T)), on ωB97X-D3(BJ) structures, with a shared spin–orbit shift and, unless the value is vertical, zero-point energy. A member may never have been made. Each ion has the lowest form that any start reached. Other isomers weren't searched for, and may lie lower. Thresholds of attachment aren't checked against measurements."], "members": [{"member": "e⁻ + In(C5Me5) → In⁻ + C5Me5", "note": "One determinant may give only part of the spin–orbit lowering of the free In⁻, so thresholds that produce it may be too high.", "ωB97M-V": 2.59, "PBE0-D3(BJ)": 2.38, "r²SCAN-D4": 2.28, "B2GP-PLYP-D3(BJ)": 2.85}, {"member": "e⁻ + In(C5Me5)Me → InMe⁻ + C5Me5", "ωB97M-V": 0.83, "PBE0-D3(BJ)": 0.73, "r²SCAN-D4": 0.7, "B2GP-PLYP-D3(BJ)": 1.01}, {"member": "e⁻ + In(C5Me5)Me2 → InMe2⁻ + C5Me5", "ωB97M-V": 1.07, "PBE0-D3(BJ)": 1.03, "r²SCAN-D4": 0.91, "B2GP-PLYP-D3(BJ)": 1.24}], "agreement": {"margin": 0.05, "all methods": {"on_each_member's_sign": {"agree": 3, "disagree": 0}, "on_each_pair's_order": {"agree": 3, "disagree": 0}}, "PBE0-D3(BJ) against ωB97M-V": {"on_each_member's_sign": {"agree": 3, "disagree": 0}, "on_each_pair's_order": {"agree": 3, "disagree": 0}, "mean_difference": -0.117, "mean_absolute_difference_as_percent_of_the_mean_size": 7.8, "mean_absolute_difference_in_changes_between_members_as_percent_of_their_mean_size": 9.7}, "r²SCAN-D4 against ωB97M-V": {"on_each_member's_sign": {"agree": 3, "disagree": 0}, "on_each_pair's_order": {"agree": 3, "disagree": 0}, "mean_difference": -0.2, "mean_absolute_difference_as_percent_of_the_mean_size": 13.4, "mean_absolute_difference_in_changes_between_members_as_percent_of_their_mean_size": 10.2}, "B2GP-PLYP-D3(BJ) against ωB97M-V": {"on_each_member's_sign": {"agree": 3, "disagree": 0}, "on_each_pair's_order": {"agree": 3, "disagree": 0}, "mean_difference": 0.203, "mean_absolute_difference_as_percent_of_the_mean_size": 13.6, "mean_absolute_difference_in_changes_between_members_as_percent_of_their_mean_size": 5.1}}}]}